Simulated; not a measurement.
{"formula": "La2YScSe6", "space_group": "P2_1/c", "property": "lattice thermal conductivity", "of": {"temperature_K": 600}, "method": {"name": "the phonons' Boltzmann equation with three-phonon, four-phonon and isotope scattering, and wave-like tunnelling between branches, on forces from r²SCAN+rVV10", "program": "The DFT code, phono3py 4.13 and FourPhonon 1.3, with our own scripts for the force constants", "known_error": "In our test of r²SCAN near 300 K on 7 crystals with such strongly damped phonons, it was typically a factor of 1.4 from the measured value, and mostly too low."}, "notes": ["La and Y are ordered here on sites with like surroundings, over which a real sample may mix them at random. The conductivity is the ordered model's. Scattering by disorder is left out, so the disordered alloy's may be several times lower, above all where it mixes unlike masses.", "The conductivity is a mean over directions, for the perfect lattice as it is at 0 K, whether or not that survives to this temperature.", "The force constants were fitted to the forces in 70 randomly displaced supercells, with Born charges found by perturbation theory with r²SCAN.", "The strongest bonds set the cubic forces' share, which says little of a loosely held atom.", "The carriers' medians are weighted by the heat that each mode carries, and that of the free path needn't be the product of the other two. These medians follow whichever modes still carry the heat, so more scattering can raise them.", "Branches are counted from the lowest at each wavevector.", "The phonons' mesh has 315 wavevectors, and a listed mode's share of the heat is that of all its equivalent wavevectors together. The modes nearest Γ also stand for the longer waves that the mesh misses, so their shares, and those of the lowest frequencies, depend on the mesh. The four-phonon rates are sampled at random, so the lifetime and share of a mode that is scattered mostly that way can be far off.", "Tunnelling between branches is in the conductivity, and is left out of the shares of the heat and of the medians.", "An element's sites are numbered in the order in which the structure lists them.", "Wavevectors q are in the reciprocal axes of the conventional cell.", "The remaining notes are on the crystal's structure and ground state.", "The gap in r²SCAN+rVV10 is typically 20 to 30% too narrow, by our tests."], "caution": "Some of these results are doubtful; see the notes after them.", "values": {"conductivity_W_per_m_K": 0.83, "conductivity_by_axis_W_per_m_K": {"a": 0.69, "b": 0.95, "c": 0.8}, "principal_conductivities_W_per_m_K": [0.69, 0.84, 0.95], "isotopically_pure_conductivity_W_per_m_K": 0.83, "conductivity_in_100_nm_grains_W_per_m_K": 0.76, "conductivity_by_axis_within_one_100_nm_grain_W_per_m_K": {"a": 0.64, "b": 0.85, "c": 0.75}, "frequency_below_which_heat_is_carried_in_100_nm_grains_cm-1": {"50%": 48, "90%": 173}, "percent_of_heat_by_the_lowest_three_branches_in_100_nm_grains": 43, "lattice_thermal_diffusivity_mm2_per_s": 0.54, "isochoric_heat_capacity_MJ_per_m3_K": 1.53, "heat_carriers": {"median_free_path_nm": 4.0, "median_speed_km_per_s": 1.5, "median_lifetime_ps": 2.6, "percent_of_heat_capacity_that_carries_half_the_heat": 1.4}, "frequency_below_which_heat_is_carried_cm-1": {"50%": 41, "90%": 163}, "percent_of_heat_by_frequency_cm-1": {"0 to 20": 18, "20 to 40": 31, "40 to 60": 13, "60 to 80": 7, "80 to 100": 6, "100 to 120": 5, "120 to 140": 5, "140 to 160": 4, "160 to 180": 3, "180 to 200": 3, "over 200": 5}, "percent_of_heat_by_branch": {"1": 17, "2": 18, "3": 14, "4": 7, "5": 2, "6": 2, "7 to 60": 40}, "modes_that_carry_the_most_heat": [{"branch": 3, "at": "q = (0, 1/7, 0)", "equivalent_wavevectors": 2, "frequency_cm-1": 30, "speed_km_per_s": 4.7, "lifetime_ps": 13, "percent_of_heat": 5.2}, {"branch": 4, "at": "q = (0, 1/7, 1/5)", "equivalent_wavevectors": 4, "frequency_cm-1": 41, "speed_km_per_s": 3.9, "lifetime_ps": 5.1, "percent_of_heat": 2.4}, {"branch": 2, "at": "q = (0, 1/7, 0)", "equivalent_wavevectors": 2, "frequency_cm-1": 17, "speed_km_per_s": 2.6, "lifetime_ps": 18, "percent_of_heat": 2.2}, {"branch": 3, "at": "q = (1/9, 0, −1/5)", "equivalent_wavevectors": 2, "frequency_cm-1": 23, "speed_km_per_s": 3.6, "lifetime_ps": 10, "percent_of_heat": 2.2}, {"branch": 1, "at": "q = (1/9, 0, 0)", "equivalent_wavevectors": 2, "frequency_cm-1": 13, "speed_km_per_s": 2.0, "lifetime_ps": 29, "percent_of_heat": 1.9}, {"branch": 2, "at": "q = (0, 0, 1/5)", "equivalent_wavevectors": 2, "frequency_cm-1": 17, "speed_km_per_s": 2.6, "lifetime_ps": 16, "percent_of_heat": 1.9}, {"branch": 1, "at": "q = (1/9, 0, −1/5)", "equivalent_wavevectors": 2, "frequency_cm-1": 13, "speed_km_per_s": 2.0, "lifetime_ps": 27, "percent_of_heat": 1.9}, {"branch": 1, "at": "q = (1/9, 1/7, −1/5)", "equivalent_wavevectors": 4, "frequency_cm-1": 19, "speed_km_per_s": 2.0, "lifetime_ps": 14, "percent_of_heat": 1.8}], "heat_capacity_weighted_anharmonic_linewidth_percent_of_frequency": 4.7, "cubic_forces_at_classical_thermal_displacements_percent_of_harmonic": 26, "four_phonon_percent_of_heat_carrying_phonons_scattering": 22, "tunnelling_percent_of_conductivity": 38}, "structure": {"cell": {"a": 6.877, "b": 7.649, "c": 12.235, "beta": 123.53}, "sites": [["La", "4e", 0.2924, 0.1023, 0.752], ["Y", "2a", 0, 0, 0], ["Sc", "2d", 0.5, 0, 0.5], ["Se", "4e", 0.1214, 0.041, 0.2575], ["Se", "4e", 0.2432, 0.6792, 0.0643], ["Se", "4e", 0.3993, 0.1901, 0.0654]], "relaxed_in": "r²SCAN+rVV10", "starting_structure": "a calculated one from the Alexandria database"}, "ground_state": {"method": "r²SCAN+rVV10", "program": "dft", "energy_above_hull_meV_per_atom": 15, "magnetic_order": "none"}, "notes_on_the_results": {"notes": ["The direction of the lowest principal value lies 5° from a.", "The conductivity would be 20% higher without four-phonon scattering, and unchanged in the relaxation-time approximation.", "Our own correction for the longest sound waves, which phono3py's mesh samples poorly, gives 9% of the conductivity.", "The grains' walls are taken to scatter every phonon. The conductivity in grains includes 0.31 W/(m K) of tunnelling, which was calculated again with the walls' scattering added to the modes' widths. The values by axis within one grain include tunnelling.", "Tunnelling isn't calculated again for the mean values without four-phonon scattering and with one isotope of each element, but is held at 0.31 W/(m K).", "By the fitted force constants, the lowest optical mode at Γ is 34 cm⁻¹, with 55% of its kinetic energy on Se (27% on Se2 and 23% on Se3) and 32% on La; and the lowest mode of the waves that double the cell, at q = (0, 0, 1/2), is 29 cm⁻¹, moving the atoms mostly along a, with 52% of its kinetic energy on Se (20% on Se2 and 18% on Se3), 34% on La and 10% on Y. Under 40 cm⁻¹ the fit can be off by tens of cm⁻¹, and can hide a weak instability. A mode can be low because its atoms are heavy, so these shares needn't show which atom is held most loosely.", "At 600 K its phonons are strongly damped. Heat then also shifts their frequencies, which is left out, and can change the value by a third or more.", "A separate calculation of its harmonic spectrum, by frozen waves, found no imaginary mode at its own wavevectors."]}, "run_times": {"this_property": ["Drawing of randomly displaced supercells: 1 s on 4 vCPUs (Intel Xeon).", "r²SCAN+rVV10 single point, 74 runs: from 11 s (60 atoms, 4 k-points) to 2.4 min (100 atoms, 9 k-points) on 16 vCPUs, summing to 49 min.", "r²SCAN DFPT permittivity and Born charges with their ground state (20 atoms, 36 k-points, further k-points of its own for the field's response): 2.9 min on 16 vCPUs (Intel Xeon).", "phono3py and FourPhonon, phonon Boltzmann transport with three-phonon scattering and randomly sampled four-phonon processes, after a fit of force constants to given forces (20 atoms, 315 three-phonon q-points): 7.0 min on 16 vCPUs (AMD EPYC).", "Together these used 16 vCPU-hours."]}}